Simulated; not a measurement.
{"step": "Si2Cl6* → SiCl2SiCl3* + Cl*", "covered_by": "(EtCp)*, 4 in the cell, or 2.7 a nm²", "abbreviations": {"EtCp": "ethylcyclopentadienyl, C7H9"}, "face": "CoSi₂(111)", "about": "Part of a network of reactions for the thermal atomic layer deposition of CoSi2 on itself. The slab was cut from the crystal at rev-vdW-DF2's lattice (a = 5.349 Å), and is 10.7 Å thick, with its lowest 50% of atoms held and Si outermost. In rev-vdW-DF2 it had the lowest surface energy of 18 endings of 9 low-index faces that aren't polar, each in its smallest cell, at chemical potentials midway between those of the film's equilibria with its two neighbouring solids. In rev-vdW-DF2's tests of this slab with Cl, CO and an adatom, a finer k-mesh than the energies' moved an energy of adsorption by up to 0.02 eV (1.6%), a wider cell (where the site was the same) by 0.01 eV (1.2%), and more held layers by 0.09 eV (7.5%), where the percentages are of those energies' mean size.", "method": "Plane-wave PAW DFT in our DFT code. rev-vdW-DF2 made the structures and vibrations, from starts that learned potentials proposed, and r²SCAN+rVV10, optB88-vdW and RPBE are single points on those structures. optB88-vdW is close kin to rev-vdW-DF2, so their agreement shows little. RPBE has no dispersion, so it binds large fragments too weakly, to the slab and to each other. A star marks what is adsorbed. Energies are electronic, with no zero-point energy unless they say so. PET-MAD ran with D3 dispersion. The slab is Co48Si96, with its lowest 72 atoms held, in a cell of 1.49 nm² by 32.5 Å, with a dipole correction. Its k-mesh is 2×2 shifted for structures and 3×3 shifted for energies, which are extrapolated from a Gaussian smearing of 0.2 eV. Each energy had a search for lower electronic states. rev-vdW-DF2's also tested for a magnet, and the other methods have spin only where it found one. In a bond or a structure the slab's atoms are marked (s) and the layer's (l), and z is from the slab's highest atom under the layer alone. Atoms count as bonded within 1.22 times the sum of their covalent radii plus 0.1 Å, and hollows of different stacking aren't told apart. Wavenumbers are with the slab held still, so by the reduced mass the stretch of a bond to one of its atoms is too low, by up to about half where that atom is much the lighter. The layer is held still too, so the stretch of a heavy atom's bond to one of its light atoms can be several times too low. The layer's copies are spectators, and whatever the equation names is added to them. Every structure has that same count, which stay whole on the slab but are arranged anew, and its energy is taken against the layer alone, as its own search arranged it, which needn't be the lowest way. What is added can squeeze the spectators into the rest of a small cell, which can cost more than on a wide face at this coverage. Only a metal atom that is added, bare or in a complex, may bond to spectators, and not if one of its ligands is their like. Any other bond to one counts as another species, and so as another step. Whether such a layer would form, or last at a process's temperature, isn't tested here. Each reactant and product is at its lowest found, in a cell of its own with the whole layer. But Si2Cl6* was sought by landing the free molecule, so a lower form may lie behind a barrier. A path may pass through such a form, and the values still count from the given one.", "the_layer_alone_in_rev-vdW-DF2": {"copies_by_their_bonds": {"C to 1 Co and 1 Si (×2); C to 1 Si": 4}}, "search": "The learned potential PET-MAD began 18 scans and 40 guesses with the bonds half made, tried tops in 112 further arrangements of the spectators, and refined the lowest. DFT tried 2 of its lowest paths, and a lower one may exist. Moves between sites, of the spectators too, are taken to be faster than the step.", "known_errors": ["Against 15 barriers of small molecules on Ru, Rh, Ir and NiAl, derived from measurements (three are those of functionals that match molecular beams, one of them RPBE), the mean absolute error was 0.41 eV (46% of the mean size) in rev-vdW-DF2, 0.50 (55%) in r²SCAN+rVV10, 0.35 (39%) in optB88-vdW and 0.16 (18%) in RPBE. On average rev-vdW-DF2 put the 7 from the gas 0.56 eV (77%) too low, the 5 splittings on the surface 0.29 eV (31%) too low and the 3 recombinations 0.28 eV (22%) too high. In rev-vdW-DF2, 29 differences between them of over 0.2 eV (0.87 on average) were 58% off, and 86% had the right sign. So rev-vdW-DF2 missed our pass mark (0.2 eV and 25%, with differences under 50% off and 85% right in sign). RPBE met it. Trends between faces are barely tested. No measured case had a halogen, a precursor or a large ligand, or was on Mo or a silicide.", "That check is of clean faces. Among spectators only two values were checked, water's binding among O on Ru and CO's barrier to burning among O on Rh (with 0.44 of a layer, against the measured 0.5), and the mean absolute error was 0.18 eV (20% of the mean size) in rev-vdW-DF2, 0.33 (37%) in r²SCAN+rVV10, 0.18 (21%) in optB88-vdW and 0.27 (30%) in RPBE. These are too few for a pass.", "A lower arrangement may exist. A fragment that is no step's reactant has seldom had such a start.", "Of 161 random states and tops on covered faces, a search twice as long from another seed found one lower by over 0.1 eV for 29 (18%), by 1.12 eV at most, and only a higher one for 25. It found one for 1 of the 2 that had none.", "In 14 random cases with no spin in the narrower cells, VASP's r²SCAN+rVV10 gave the saddles' heights over their two ends within 0.008 eV of this program's on average (1.0% of their mean size), and 0.04 eV at worst."], "outcome": "The top is a saddle that was converged on DFT's forces, with a negative curvature along its mode. DFT relaxations from its two sides gave the structures before and after it. Those could stop at 0.05 eV/Å, so either may be a shelf and no true minimum.", "top_above_the_reactants_eV": {"covered": {"rev-vdW-DF2": 1.73, "r²SCAN+rVV10": 2.1, "optB88-vdW": 1.58, "RPBE": 2.71, "range": "1.13 eV, 56% of their mean size (0.52 eV without RPBE)"}, "clean": {"rev-vdW-DF2": 0.85, "r²SCAN+rVV10": 0.83, "optB88-vdW": 0.93, "RPBE": 1.33}}, "top_above_the_free_molecule_eV": {"covered": {"rev-vdW-DF2": 1.31, "r²SCAN+rVV10": 1.65, "optB88-vdW": 0.96, "RPBE": 3.08, "range": "2.12 eV, 121% of their mean size (0.69 eV without RPBE)", "signs": "agree"}, "clean": {"rev-vdW-DF2": 0.36, "r²SCAN+rVV10": 0.32, "optB88-vdW": 0.28, "RPBE": 1.71}}, "rates": {"about": "By transition-state theory, at kT/h over the highest in free energy of the top and the two sides, with no tunnelling, diffusion or count of equivalent paths. Where two fragments meet, a constant is per site, and is to be multiplied by both coverages. The adsorbate's atoms vibrate harmonically on a rigid slab, with imaginary modes and those under 50 cm⁻¹ raised to that, which understates the entropy of what is loosely bound. They leave out the layer's own vibrations and the entropy of its arrangements. The products apart have no energy here, so no rise to them is counted.", "°C": [200, 300, 400], "forward": {"rev-vdW-DF2_zero_point_change_to_the_top_eV": -0.06, "rev-vdW-DF2_prefactor_over_the_top_at_300_°C_per_s": "1.3e+13", "log10_rate_constant_per_s": {"rev-vdW-DF2": [-4.9, -1.7, 0.6], "r²SCAN+rVV10": [-8.8, -4.9, -2.2], "optB88-vdW": [-3.2, -0.3, 1.7], "RPBE": [-15.2, -10.2, -6.7], "range": [12.0, 9.9, 8.4], "range_without_RPBE": [5.6, 4.6, 3.9]}}, "from_the_gas": {"about": "Of an ideal gas that is trapped at every collision, and then either leaves or takes this step, on 15 sites a nm². It assumes a free way to where the path begins, which may be a ready hole in the layer, so the real chance may be orders of magnitude lower.", "collisions_per_site_and_s_at_10_Pa": [4900.0, 4500.0, 4100.0], "log10_chance_per_collision_if_the_way_in_is_free": {"rev-vdW-DF2": [-17.9, -15.3, -13.5], "r²SCAN+rVV10": [-21.6, -18.3, -16.0], "optB88-vdW": [-14.2, -12.3, -10.8], "RPBE": [-36.8, -30.9, -26.7], "range": [22.6, 18.6, 15.9], "range_without_RPBE": [7.4, 6.0, 5.2]}}}, "in_rev-vdW-DF2": {"apart": {"Si2Cl6*": "it lies clear of the slab"}, "along_the_path": {"before": {"eV_against_the_top_on_the_structures_mesh": -0.82, "parting_Si5–Cl8_Å": 2.05, "bonded": "it lies clear of the slab"}, "top": {"eV_against_the_top_on_the_structures_mesh": 0.0, "parting_Si5–Cl8_Å": 2.66, "bonded": "Cl to 1 Co and 1 Si"}, "after": {"eV_against_the_top_on_the_structures_mesh": -0.05, "parting_Si5–Cl8_Å": 3.11, "bonded": "Cl to 1 Co and 1 Si"}}, "at_the_top": {"bonds_to_the_slab_Å": {"Cl8–Si(s)": [2.54], "Cl8–Co(s)": [2.54]}, "own_bonds_Å": {"Cl1–Si2": 2.07, "Si2–Cl3": 2.07, "Si2–Cl4": 2.09, "Si2–Si5": 2.41, "Si5–Cl6": 2.12, "Si5–Cl7": 2.11, "Si5–Cl8": 2.66}, "bader_charge_e": -0.77, "bader_charges_e": {"Cl1": -0.72, "Si2": 1.96, "Cl3": -0.73, "Cl4": -0.74, "Si5": 1.45, "Cl6": -0.72, "Cl7": -0.73, "Cl8": -0.54}, "work_function_eV": {"the_layer_alone": 3.59, "with_it": 4.75}, "wavenumbers_cm-1": "106i 21 26 30 37 46 48 53 67 86 95 118 121 162 164 175 188 227 318 427 475 489 537 542", "to_the_nearest_spectators_Å": ["Cl8–H(l) 2.66", "Cl6–H(l) 2.73", "Cl6–H(l) 2.78"], "structure_Å": "Cl1 0.00 0.00 7.53; Si2 1.45 0.11 6.05; Cl3 3.29 0.03 6.97; Cl4 1.28 -1.64 4.92; Si5 1.27 1.91 4.47; Cl6 -0.79 2.36 4.62; Cl7 2.23 3.57 5.35; Cl8 1.58 2.18 1.84; Co(s) 1.31 1.54 -0.60; Si(s) 2.45 3.56 -0.10; H(l) 4.22 1.93 2.02; H(l) -1.20 2.35 1.93; H(l) -2.22 0.04 5.18"}}, "notes": ["Some of the clean face's values are from a cell of another width.", "In RPBE the reactant lies above the free molecule at this structure, so barriers and rates from that state mean little there."], "doubts": ["Some of these results are doubtful; see the notes after them."], "notes_on_the_results": {"doubts": ["Past the top one product has yet to bond to the surface. DFT didn't follow the rest of the way, so the barrier may be too low."]}, "run_times": ["a search for a fragment's layers with the learned potential PET-MAD (272 atoms): 11,290 s on 16 vCPUs (AMD EPYC).", "anneals by molecular dynamics, and relaxations with a learned potential, and not DFT (208 atoms): 55 s on one shared H100.", "relaxations with a learned potential, and not DFT (208 atoms): 2 s on one shared H100.", "rev-vdW-DF2 relaxation of a slab in our DFT code, 5 runs (208 atoms): 308 to 648 s each on 16 vCPUs (AMD EPYC, Intel Xeon).", "rev-vdW-DF2 single point on a slab in our DFT code, with a search for lower electronic states, 2 runs (208 to 216 atoms): 378 to 681 s each on 32 vCPUs (AMD EPYC).", "a search for a fragment's poses with the learned potential PET-MAD (152 atoms): 1,192 s on 16 vCPUs (Intel Xeon).", "a search for a step's saddles with the learned potential PET-MAD, 2 runs (152 to 216 atoms): 2,127 to 8,872 s each on 16 vCPUs (Intel Xeon).", "a search for a fragment's poses among spectators with the learned potential PET-MAD (216 atoms): 957 s on 16 vCPUs (Intel Xeon).", "rev-vdW-DF2 search for a saddle and its ends in our DFT code, with the learned potential PET-MAD choosing the steps (216 atoms): 1,666 s on 16 vCPUs (AMD EPYC).", "r²SCAN+rVV10 single point on a slab in our DFT code, with a search for lower electronic states, 2 runs (208 to 216 atoms): 242 to 641 s each on 32 vCPUs (AMD EPYC, Intel Xeon).", "optB88-vdW single point on a slab in our DFT code, with a search for lower electronic states, 2 runs (208 to 216 atoms): 109 to 120 s each on 32 vCPUs (Intel Xeon).", "RPBE single point on a slab in our DFT code, with a search for lower electronic states, 2 runs (208 to 216 atoms): 57 to 67 s each on 32 vCPUs (AMD EPYC, Intel Xeon).", "rev-vdW-DF2 single point on a slab in our DFT code, with a search for lower electronic states (208 atoms): 142 s on 16 vCPUs (Intel Xeon).", "rev-vdW-DF2 force constants of an adsorbate by finite differences in our DFT code, 2 runs (216 atoms): 865 to 896 s each on 16 vCPUs (AMD EPYC)."]}